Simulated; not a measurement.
{"formula": "Zr3Pd4Bi4", "space_group": "Pm", "property": "plasma frequency and Fermi velocity", "method": {"name": "r²SCAN", "program": "The DFT code and BoltzTraP2 26.3.1", "known_error": "In our tests on 28 metals, its plasma frequencies missed the measured ones by 13% in the median and were mostly too high, most of all in the magnets Fe and FeSn, at 1.7 and 2.6 times the measured."}, "notes": ["BoltzTraP2 interpolated the bands from 637 irreducible k-points. The sums over the Fermi surface are at 300 K, without spin–orbit coupling. The plasma frequency is Drude's, unscreened. All electrons are taken to have one mean free path λ, which isn't calculated. Correlations that make electrons heavier are left out."], "values": {"plasma_frequency_eV": 1.91, "rms_fermi_velocity_1e5_m_per_s": 3.22, "resistivity_times_mean_free_path_1e-16_ohm_m2": 45.6, "lowest_plasma_frequency_eV": 1.22, "highest_plasma_frequency_eV": 2.32, "resistivity_times_mean_free_path_along_best_axis_1e-16_ohm_m2": 32.1, "resistivity_times_mean_free_path_along_worst_axis_1e-16_ohm_m2": 107}, "structure": {"cell": {"a": 7.074, "b": 4.461, "c": 7.914, "beta": 91.9}, "sites": [["Zr", "1a", 0, 0, 0], ["Zr", "1a", 0.4679, 0, 0.013], ["Zr", "1b", 0.5187, 0.5, 0.4582], ["Pd", "1a", 0.3737, 0, 0.6662], ["Pd", "1a", 0.7897, 0, 0.3325], ["Pd", "1b", 0.3018, 0.5, 0.1467], ["Pd", "1b", 0.5823, 0.5, 0.8116], ["Bi", "1a", 0.2011, 0, 0.3454], ["Bi", "1a", 0.7723, 0, 0.6699], ["Bi", "1b", 0.1829, 0.5, 0.7984], ["Bi", "1b", 0.7529, 0.5, 0.1411]], "relaxed_in": "r²SCAN", "starting_structure": "a calculated one from the Open Quantum Materials Database"}, "ground_state": {"method": "r²SCAN", "program": "dft", "energy_above_hull_meV_per_atom": 110, "magnetic_order": "none"}, "notes_on_the_results": {"notes": ["The plasma frequency is 2.32 eV along b, 2.01 normal to the bc plane and 1.22 along c, with a root mean square of 1.91. On their own k-mesh, these sums have 0.30 states per eV and atom at the Fermi level.", "The resistivity times λ is 32.1 × 10⁻¹⁶ Ω m² along b, 39.6 normal to the bc plane and 107 along c, with a harmonic mean of 45.6.", "The remaining notes are on the crystal's structure and ground state.", "The crystal lies 110 meV per atom above another structure of this formula, one from OQMD in space group I-42m."]}, "run_times": {"this_property": ["r²SCAN single point with band energies, 5 runs (11 atoms, 180 k-points): from 25 s (bands at 234 k-points) to 1.7 min (bands at 320 k-points) on 16 vCPUs, summing to 5.5 min.", "BoltzTraP2, band interpolation and Boltzmann transport, 3 runs (11 atoms, 5 bands): from 3 s (234 irreducible k-points) to 4 s (637 irreducible k-points) on 4 vCPUs (AMD EPYC), summing to 11 s.", "Together these used 88 vCPU-minutes."]}}